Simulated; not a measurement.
{"formula": "Tl4Pm3YS8", "space_group": "R-3m", "property": "band gap", "method": {"name": "HSE06, without phonons or spin–orbit coupling, but for the values that name the coupling", "program": "our DFT code", "known_error": "In our tests on six semiconductors with 4f electrons in the core, HSE06's gap was narrower than the measured one, mostly an edge of absorption, by 0.35 eV on average and by up to 0.6."}, "notes": ["Whether the gap is direct is left open, since the calculated cell is nearly 4 copies of a smaller one, whose bands it folds together.", "Real 4f levels can lie within the gap, and absorb light below it.", "The remaining notes are on the crystal's structure and ground state.", "Pm is calculated as trivalent, with its 4f electrons held in the core, so their moment and levels are left out. Its PAW file is pslibrary's, regenerated with an added f projector that was set by agreement with VASP.", "The ground state's values with spin–orbit coupling are our DFT code's without it, plus the changes that VASP finds in r²SCAN, since our DFT code can't add it with our PAW files that hold 4f electrons in the core."], "structure": {"cell": {"a": 8.165, "c": 22.326}, "sites": [["Tl", "3a", 0, 0, 0], ["Tl", "9e", 0.5, 0, 0], ["Pm", "9d", 0.5, 0, 0.5], ["Y", "3b", 0, 0, 0.5], ["S", "6c", 0, 0, 0.2356], ["S", "18h", 0.1636, 0.8364, 0.5679]], "relaxed_in": "r²SCAN+rVV10", "starting_structure": "a calculated one from the Alexandria database"}, "values": {"band_gap_eV": 2.13, "gap_type": null, "least_direct_gap_eV": null, "band_gap_with_spin_orbit_eV": 2.12}, "ground_state": {"method": "r²SCAN+rVV10", "program": "our DFT code", "energy_above_hull_meV_per_atom": 2, "band_gap_eV": 1.71, "band_gap_with_spin_orbit_eV": 1.7, "magnetic_order_without_4f_moments": "none"}, "notes_on_the_results": {"notes": ["The gap with spin–orbit coupling is HSE06's, less the 0.01 eV that the coupling takes from the gap in VASP's r²SCAN on this structure. That is only an estimate. The coupling can't be added in our DFT code, since our PAW files with 4f electrons in the core are only scalar-relativistic."]}, "run_times": {"this_property": ["Our DFT code, HSE06 single point with band energies (16 atoms, 25 k-points, bands at 3 k-points): 2.4 min on 16 vCPUs (Intel Xeon)."]}}